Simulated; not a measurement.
{"formula": "Ti3W", "space_group": "P2_1/m", "property": "electric field gradients and quadrupole couplings", "method": {"name": "r²SCAN", "program": "dft", "known_error": "In our tests on 74 crystals, 83 quadrupole couplings of various elements lay typically 10% from the measured ones, and within 25% four times in five, though small ones can be far off."}, "notes": ["The gradients are for atoms at rest. Vzz is the tensor's principal value of largest size. A coupling is the size of eQVzz/h, for the isotope's tabulated quadrupole moment Q (Stone, IAEA, INDC(NDS)-0833, 2021). A site's number counts its element's sites in the structure's order.", "Spin–orbit coupling is left out, which can move the gradients at and beside W. In our tests it moved some heavy elements' by next to nothing, and Bi's in Bi₂Se₃ by over half.", "We haven't compared a gradient at W with measurement, so the known error doesn't cover it."], "caution": "Some of these results are doubtful; see the notes after them.", "values": {"sites": {"Ti1": {"Vzz_1e21_V_per_m2": 3.11, "asymmetry": 0.36, "Vzz_axis": "at 87° to its shortest bond (to W)", "isotope": "49Ti", "quadrupole_coupling_size_MHz": 18.6, "highest_NQR_line_MHz": 3.93}, "Ti2": {"Vzz_1e21_V_per_m2": -0.72, "asymmetry": 0.71, "Vzz_axis": "at 36° to its shortest bond (to W)", "isotope": "49Ti", "quadrupole_coupling_size_MHz": 4.31, "highest_NQR_line_MHz": 0.873}, "Ti3": {"Vzz_1e21_V_per_m2": -0.92, "asymmetry": 0.37, "Vzz_axis": "at 36° to its shortest bond (to W)", "isotope": "49Ti", "quadrupole_coupling_size_MHz": 5.5, "highest_NQR_line_MHz": 1.16}, "W": {"Vzz_1e21_V_per_m2": 11.6, "asymmetry": 0.35}}}, "structure": {"cell": {"a": 6.652, "b": 3.165, "c": 7.103, "beta": 115.94}, "sites": [["Ti", "2e", 0.0213, 0.25, 0.3516], ["Ti", "2e", 0.5862, 0.25, 0.3794], ["Ti", "2e", 0.7994, 0.25, 0.8746], ["W", "2e", 0.3278, 0.25, 0.8862]], "relaxed_in": "r²SCAN", "starting_structure": "a calculated one from the Alexandria database"}, "ground_state": {"method": "r²SCAN", "program": "dft", "energy_above_hull_meV_per_atom": 69, "magnetic_order": "none"}, "notes_on_the_results": {"notes": ["At W, a coarser mesh of k-points may change the gradient by up to a quarter, or by 0.04 × 10²¹ V/m² where it is small."]}, "run_times": {"this_property": ["r²SCAN single point with electric field gradients, 2 runs (8 atoms): 16 s (1,440 k-points) and 26 s (2,860 k-points) on 16 vCPUs (AMD EPYC)."]}}